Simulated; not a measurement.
{"formula": "Co5B2P", "space_group": "I4/mcm", "property": "Bader charges", "method": {"name": "r²SCAN, with Bader's analysis of the density", "program": "our DFT code", "known_error": "In our tests on over 100 crystals, our DFT code's and VASP's mean charges of an element differed by 0.01 e in the median, and by about 0.3 e at most, in perchlorates, where our DFT code's match a calculation with all the electrons."}, "notes": ["A Bader charge is not an oxidation state: in a salt it's usually smaller, and in an alloy it also counts how the atoms share the space.", "Our own script averages the atoms' charges, and gives any maximum of the density on a bond between two like atoms of a non-metal or metalloid to those atoms.", "Electrons between the atoms, as in an electride, count as an atom's unless the density has a maximum there.", "The remaining notes are on the crystal's structure and ground state.", "r²SCAN puts the magnetic metals Cr, Fe and Co too low in energy beside many of their compounds, so one that has been made can seem unstable, most of all where that element is among its competing phases.", "r²SCAN can give a metal moments that are too large, or that the real one lacks, and can choose the wrong order."], "structure": {"cell": {"a": 5.439, "c": 9.88}, "sites": [["Co", "4c", 0, 0, 0], ["Co", "16l", 0.1649, 0.6649, 0.1396], ["B", "8h", 0.3776, 0.8776, 0], ["P", "4a", 0, 0, 0.25]], "relaxed_in": "r²SCAN", "starting_structure": "a calculated one from the Materials Project"}, "values": {"mean_charges_e": {"Co": 0.27, "B": -0.36, "P": -0.61}, "mean_basin_volumes_Å3": {"Co": 9.3, "B": 7.1, "P": 12.6}}, "ground_state": {"method": "r²SCAN", "program": "our DFT code", "energy_above_hull_meV_per_atom": 62, "magnetic_order": "ferromagnetic"}, "run_times": {"this_property": ["Our DFT code, r²SCAN single point with Bader charges (16 atoms, 600 k-points, spin-polarised): 35 s on 16 vCPUs (AMD EPYC)."]}}